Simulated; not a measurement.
{"material": "amorphous Al₀.₉Si₀.₁O₀.₃₄N₀.₈ on GaN", "family": "amorphous insulators on GaN and silicon carbide", "design": {"channel": "GaN", "host": "Al", "guest": "Si", "share": 0.1, "nitrogen": 0.7}, "what": "one cell of amorphous Al₀.₉Si₀.₁O₀.₃₄N₀.₈", "formula": "Al55N49O21Si6", "method": "Quenched from the melt with the learned potential PET-MAD, which also gave the vibrations, and relaxed with its cell in r²SCAN (our DFT code). The gap with vibrations is from one snapshot, so its difference from the gap at rest is noisy. A gap is at Γ. It passes over one filled level for every 20 anions, and up to as many empty ones that are spread over fewer than ten atoms. Our DFT code is version 0.2.0, and VASP is version 6.6.1, in our patched build r10. PET-MAD gives forces in two ways, as the gradient of its energy and by a quicker direct prediction, which needn't agree with it. This cell was quenched with the gradient, and the glasses in the method's own check against measurements with the direct forces. The optical permittivity is from r²SCAN in VASP.", "check_against_measurements": {"summary": "Barriers for holes were compared with 18 photoemission values from three groups, mostly of simple oxides on GaN. A change of insulator within one group's values was 0.63 eV off, against 1.03 eV for predicting no change, but among the metal oxides alone it was hardly better than predicting no change. Barriers for electrons failed the same check (1.6 eV off, no better than no change), and oxynitrides, the interface's own dipole and the other properties are unchecked.", "properties": {"barrier for holes": {"bar": "missed, with an error in a change of 0.63 eV, where 0.5 was allowed and predicting no change gives 1.03", "least_change_taken_as_resolved": "0.65 eV"}}, "failed": {"barrier for electrons": "an error in a change of 1.63 eV, against a bar of 0.50 and 1.60 for predicting no change"}}, "known_limit": "Against 12 measured cases on GaN and SiC, ten of this method's conduction edges were within about 0.8 eV, as often high as low. MgO's was about 3 eV too low, and that of an oxide of Al and Ti 1.5 eV too high. So a change in the barrier for electrons between insulators was no better than predicting none.", "caveats": ["By our own rule, a cell is partly crystallised if its cations' strongest Bragg peak is over half a perfect crystal's. Glassy ones have 0.15 to 0.4 of it, and some lie between.", "The hybrid's gaps of these glasses can miss those of real films by about 2 eV either way. Silica's is 9.9 eV against a measured 8.9 (Afanas'ev and Stesmans, 2000), and MgO's barriers on GaN are 2.3 eV for holes and 0.1 for electrons, against a measured 1.2 and 2.8 (Supardan and colleagues, 2019)."], "quench_ps": 13.8, "partly_crystallised": false, "density_g_cm3": 2.925, "optical_permittivity_zz": 3.746, "gap_ev": {"r2scan": 2.779, "hse06": 3.605, "dielectric_dependent_pbe0": 4.484, "dielectric_dependent_pbe0_with_vibrations": 4.348}, "cations": {"Al": {"anions_around": 4.109, "median_bond_angstrom": 1.875}, "Si": {"anions_around": 4.0, "median_bond_angstrom": 1.733}}, "largest_force_left_ev_angstrom": 0.015, "structure_from_learned_potential": {"lattice_angstrom": [[11.507, 0.0, 0.0], [0.0, 11.507, 0.0], [0.0, 0.0, 11.507]], "sites_fractional": [["O", 0.5489, 0.0204, 0.3952], ["Al", 0.4443, 0.9786, 0.258], ["Al", 0.1996, 0.7245, 0.5576], ["Al", 0.2484, 0.1637, 0.8751], ["N", 0.5196, 0.6073, 0.6561], ["N", 0.9426, 0.1236, 0.1449], ["N", 0.7346, 0.9957, 0.0499], ["O", 0.5747, 0.8686, 0.2345], ["Al", 0.9369, 0.9703, 0.727], ["N", 0.4663, 0.3587, 0.2473], ["Al", 0.9894, 0.4994, 0.154], ["N", 0.6411, 0.5988, 0.8788], ["N", 0.6032, 0.0962, 0.6634], ["Al", 0.8325, 0.9799, 0.9208], ["N", 0.1541, 0.9658, 0.1789], ["N", 0.4069, 0.4476, 0.7685], ["Si", 0.2846, 0.7552, 0.8688], ["Al", 0.1883, 0.3178, 0.2019], ["Al", 0.2691, 0.0782, 0.1253], ["O", 0.3353, 0.9202, 0.3476], ["O", 0.0425, 0.6454, 0.6667], ["O", 0.9205, 0.2254, 0.4111], ["Al", 0.926, 0.505, 0.903], ["O", 0.0271, 0.2548, 0.6666], ["O", 0.1915, 0.1176, 0.4968], ["Al", 0.9971, 0.1399, 0.2964], ["N", 0.1744, 0.4559, 0.6687], ["N", 0.8654, 0.5401, 0.0549], ["Al", 0.1659, 0.9668, 0.83], ["Al", 0.6168, 0.0874, 0.0057], ["Al", 0.0848, 0.0042, 0.5067], ["Al", 0.3968, 0.6079, 0.7576], ["N", 0.626, 0.6916, 0.4292], ["Si", 0.1369, 0.5778, 0.7531], ["Al", 0.6223, 0.8819, 0.0523], ["N", 0.1514, 0.613, 0.4336], ["Al", 0.7767, 0.4691, 0.1769], ["Al", 0.6413, 0.5219, 0.4093], ["N", 0.9432, 0.9077, 0.0246], ["Al", 0.353, 0.3649, 0.9886], ["O", 0.1131, 0.5904, 0.161], ["N", 0.7547, 0.44, 0.4842], ["Al", 0.5127, 0.4526, 0.6319], ["Al", 0.1632, 0.4539, 0.4752], ["Al", 0.9241, 0.231, 0.7898], ["N", 0.0439, 0.8776, 0.793], ["N", 0.4102, 0.6858, 0.8976], ["Al", 0.5329, 0.089, 0.8119], ["N", 0.5527, 0.1851, 0.1071], ["Al", 0.6793, 0.9409, 0.6558], ["O", 0.1834, 0.0932, 0.7442], ["O", 0.4198, 0.2155, 0.4651], ["N", 0.5647, 0.8307, 0.6796], ["Al", 0.7696, 0.4111, 0.6386], ["N", 0.1821, 0.7543, 0.9824], ["Al", 0.8839, 0.3837, 0.4091], ["Al", 0.4119, 0.8803, 0.6912], ["Al", 0.1008, 0.37, 0.9496], ["Al", 0.0535, 0.0208, 0.0669], ["Al", 0.1875, 0.6343, 0.2847], ["N", 0.6505, 0.2013, 0.8939], ["Al", 0.5179, 0.4777, 0.1624], ["O", 0.8958, 0.4818, 0.7271], ["O", 0.7891, 0.931, 0.7717], ["N", 0.664, 0.733, 0.0682], ["Si", 0.4337, 0.2314, 0.1808], ["N", 0.2529, 0.3639, 0.3743], ["O", 0.8027, 0.9465, 0.2934], ["N", 0.0028, 0.4456, 0.4977], ["Al", 0.6036, 0.6936, 0.2208], ["Al", 0.0185, 0.4065, 0.6475], ["N", 0.3134, 0.8926, 0.824], ["N", 0.3756, 0.9423, 0.0977], ["Si", 0.7576, 0.7393, 0.5037], ["N", 0.7364, 0.8937, 0.5052], ["Al", 0.0052, 0.7945, 0.923], ["N", 0.0934, 0.5297, 0.8921], ["O", 0.2341, 0.7646, 0.2385], ["N", 0.63, 0.3859, 0.7172], ["N", 0.9487, 0.3287, 0.9107], ["N", 0.5548, 0.9605, 0.9235], ["N", 0.3039, 0.2548, 0.0991], ["N", 0.6484, 0.5342, 0.2459], ["N", 0.1605, 0.8678, 0.4846], ["O", 0.2897, 0.4919, 0.0432], ["Al", 0.5673, 0.4547, 0.8512], ["N", 0.7587, 0.3264, 0.0986], ["Al", 0.3969, 0.9776, 0.9417], ["N", 0.1752, 0.06, 0.9715], ["Al", 0.5324, 0.6608, 0.9911], ["Al", 0.6344, 0.6873, 0.7365], ["Si", 0.6315, 0.2905, 0.0301], ["N", 0.0602, 0.3609, 0.1098], ["N", 0.2464, 0.6734, 0.7435], ["Al", 0.5017, 0.0957, 0.5258], ["N", 0.8948, 0.6791, 0.8744], ["N", 0.8933, 0.7364, 0.436], ["O", 0.5054, 0.4518, 0.4767], ["O", 0.0113, 0.9979, 0.3658], ["N", 0.9072, 0.4878, 0.2882], ["Al", 0.5134, 0.7244, 0.5509], ["Al", 0.8868, 0.9076, 0.4305], ["Al", 0.9674, 0.5925, 0.4198], ["N", 0.2333, 0.3217, 0.8747], ["Al", 0.7705, 0.6499, 0.9767], ["N", 0.3672, 0.1225, 0.2597], ["Al", 0.4184, 0.3566, 0.3948], ["Al", 0.9188, 0.1824, 0.5658], ["Al", 0.6623, 0.9246, 0.3614], ["N", 0.8158, 0.253, 0.6669], ["N", 0.9466, 0.0239, 0.5783], ["N", 0.3816, 0.0116, 0.5966], ["Al", 0.2419, 0.8492, 0.1062], ["Al", 0.8959, 0.6538, 0.7172], ["Si", 0.2815, 0.3718, 0.7418], ["N", 0.7646, 0.6835, 0.6414], ["Al", 0.6752, 0.2299, 0.7328], ["N", 0.3963, 0.1235, 0.8712], ["Al", 0.2762, 0.1275, 0.6295], ["Al", 0.1841, 0.5944, 0.0175], ["Al", 0.2701, 0.1891, 0.38], ["N", 0.3612, 0.7714, 0.5616], ["Al", 0.3196, 0.9068, 0.4946], ["Al", 0.1814, 0.8941, 0.3177], ["O", 0.9193, 0.0868, 0.8407], ["O", 0.4771, 0.628, 0.1384], ["Al", 0.8516, 0.9848, 0.1507], ["Al", 0.9111, 0.2719, 0.0664], ["O", 0.3139, 0.2703, 0.6531], ["O", 0.1395, 0.1931, 0.2824], ["N", 0.5267, 0.4033, 0.0031]]}, "structure_after_r2scan": {"lattice_angstrom": [[11.731, 0.182, -0.165], [0.182, 11.758, -0.216], [-0.165, -0.216, 11.019]], "sites_fractional": [["O", 0.5445, 0.0273, 0.4019], ["Al", 0.4414, 0.9857, 0.259], ["Al", 0.2107, 0.7288, 0.5569], ["Al", 0.2696, 0.1876, 0.9351], ["N", 0.5213, 0.6035, 0.6519], ["N", 0.9503, 0.1302, 0.1466], ["N", 0.743, 0.9948, 0.0563], ["O", 0.5762, 0.9057, 0.2234], ["Al", 0.9311, 0.9686, 0.723], ["N", 0.454, 0.3666, 0.2421], ["Al", 0.9881, 0.5021, 0.1543], ["N", 0.6433, 0.6023, 0.8832], ["N", 0.5992, 0.0914, 0.668], ["Al", 0.8359, 0.9812, 0.9247], ["N", 0.1496, 0.9725, 0.1755], ["N", 0.4018, 0.4447, 0.7471], ["Si", 0.2827, 0.7537, 0.8657], ["Al", 0.1978, 0.3249, 0.202], ["Al", 0.257, 0.0774, 0.1458], ["O", 0.3288, 0.9329, 0.3419], ["O", 0.029, 0.6355, 0.6704], ["O", 0.9346, 0.2222, 0.4051], ["Al", 0.9259, 0.5024, 0.8983], ["O", 0.0206, 0.2504, 0.6627], ["O", 0.1603, 0.105, 0.4466], ["Al", 0.0302, 0.1265, 0.3036], ["N", 0.1706, 0.4501, 0.664], ["N", 0.8624, 0.535, 0.0501], ["Al", 0.1626, 0.9718, 0.8257], ["Al", 0.6263, 0.0872, 0.0191], ["Al", 0.1051, 0.0092, 0.5529], ["Al", 0.3945, 0.6037, 0.747], ["N", 0.6275, 0.6832, 0.4162], ["Si", 0.1328, 0.5753, 0.7473], ["Al", 0.6322, 0.8868, 0.0704], ["N", 0.1518, 0.6121, 0.4413], ["Al", 0.781, 0.4617, 0.1688], ["Al", 0.647, 0.5065, 0.4084], ["N", 0.9486, 0.9133, 0.0279], ["Al", 0.3553, 0.3894, 0.9929], ["O", 0.0974, 0.6027, 0.1606], ["N", 0.759, 0.4231, 0.4813], ["Al", 0.5171, 0.4497, 0.629], ["Al", 0.1608, 0.4553, 0.4783], ["Al", 0.9257, 0.2261, 0.789], ["N", 0.0424, 0.8808, 0.7914], ["N", 0.4102, 0.6857, 0.8935], ["Al", 0.5318, 0.0894, 0.8207], ["N", 0.5595, 0.1937, 0.114], ["Al", 0.6734, 0.9361, 0.6564], ["O", 0.1675, 0.0556, 0.6959], ["O", 0.4206, 0.223, 0.4732], ["N", 0.5673, 0.8259, 0.6815], ["Al", 0.7694, 0.3955, 0.6404], ["N", 0.1825, 0.7545, 0.9807], ["Al", 0.8903, 0.3779, 0.4033], ["Al", 0.4165, 0.8744, 0.6901], ["Al", 0.1035, 0.3751, 0.9464], ["Al", 0.0522, 0.0296, 0.059], ["Al", 0.171, 0.6502, 0.29], ["N", 0.6411, 0.1952, 0.8963], ["Al", 0.5177, 0.4775, 0.1631], ["O", 0.8904, 0.475, 0.7278], ["O", 0.7893, 0.9326, 0.7709], ["N", 0.6676, 0.7357, 0.0833], ["Si", 0.4357, 0.2348, 0.178], ["N", 0.2492, 0.3585, 0.3765], ["O", 0.799, 0.9639, 0.3011], ["N", 0.0044, 0.4456, 0.4942], ["Al", 0.6172, 0.6728, 0.2329], ["Al", 0.0175, 0.3992, 0.6463], ["N", 0.3092, 0.8878, 0.8211], ["N", 0.3629, 0.946, 0.0984], ["Si", 0.7569, 0.74, 0.4965], ["N", 0.7329, 0.8896, 0.503], ["Al", 0.0045, 0.7988, 0.9215], ["N", 0.0916, 0.5301, 0.8905], ["O", 0.2147, 0.7759, 0.2477], ["N", 0.6328, 0.3801, 0.7204], ["N", 0.9558, 0.3297, 0.9088], ["N", 0.5503, 0.969, 0.9369], ["N", 0.314, 0.2625, 0.0835], ["N", 0.6532, 0.5167, 0.2406], ["N", 0.165, 0.8715, 0.4953], ["O", 0.2903, 0.5106, 0.0561], ["Al", 0.578, 0.4605, 0.8552], ["N", 0.7638, 0.3219, 0.0872], ["Al", 0.3943, 0.9715, 0.9424], ["N", 0.1687, 0.0777, 0.964], ["Al", 0.5344, 0.6692, 0.9955], ["Al", 0.6344, 0.6845, 0.7354], ["Si", 0.6318, 0.2896, 0.0293], ["N", 0.0695, 0.3701, 0.1117], ["N", 0.2411, 0.6685, 0.7322], ["Al", 0.494, 0.0987, 0.5323], ["N", 0.8936, 0.6842, 0.8811], ["N", 0.8903, 0.7341, 0.4317], ["O", 0.5123, 0.4468, 0.4696], ["O", 0.0055, 0.9717, 0.3414], ["N", 0.9037, 0.4862, 0.2865], ["Al", 0.5163, 0.7186, 0.5433], ["Al", 0.8904, 0.9101, 0.4323], ["Al", 0.9632, 0.5893, 0.4231], ["N", 0.2417, 0.3324, 0.8765], ["Al", 0.7734, 0.6532, 0.9832], ["N", 0.3729, 0.1322, 0.2582], ["Al", 0.4133, 0.3559, 0.3955], ["Al", 0.917, 0.1751, 0.5572], ["Al", 0.6631, 0.9452, 0.3597], ["N", 0.8114, 0.2402, 0.6658], ["N", 0.9459, 0.0188, 0.5684], ["N", 0.3848, 0.0081, 0.5984], ["Al", 0.2382, 0.8533, 0.1133], ["Al", 0.8886, 0.65, 0.7182], ["Si", 0.2797, 0.3663, 0.7332], ["N", 0.7601, 0.6804, 0.6361], ["Al", 0.6736, 0.2217, 0.733], ["N", 0.379, 0.1112, 0.8469], ["Al", 0.305, 0.1117, 0.6928], ["Al", 0.1762, 0.6013, 0.0204], ["Al", 0.2708, 0.1891, 0.3865], ["N", 0.3675, 0.7705, 0.5547], ["Al", 0.3198, 0.9055, 0.49], ["Al", 0.1557, 0.9114, 0.3262], ["O", 0.9155, 0.0876, 0.8435], ["O", 0.4871, 0.6288, 0.1442], ["Al", 0.8653, 0.9947, 0.163], ["Al", 0.9199, 0.2706, 0.067], ["O", 0.2902, 0.2517, 0.6515], ["O", 0.1594, 0.1886, 0.247], ["N", 0.5269, 0.4048, 0.0004]]}, "run_times": ["r²SCAN and HSE06 on the channel's crystal in our DFT code (4 atoms): 11 s on 16 vCPUs (Intel Xeon).", "melt and quench of the insulator on the channel with PET-MAD, 10 runs (325 atoms): 1,555 to 1,961 s each on 16 vCPUs (AMD EPYC).", "r²SCAN relaxation of the stack in our DFT code, 10 runs (415 atoms): 449 to 1,311 s each on 16 vCPUs (Intel Xeon).", "melt, quench and vibrations of the glass with PET-MAD, on its energy's gradient, 6 runs (131 atoms): 4,932 to 5,283 s each on 4 vCPUs (AMD EPYC).", "r²SCAN relaxation of the glass in our DFT code, 6 runs (131 atoms): 84 to 414 s each on 16 vCPUs (AMD EPYC, Intel Xeon).", "levels of the glass in our DFT code, once with HSE06 and twice with dielectric-dependent PBE0, 6 runs (131 atoms): 136 to 345 s each on 16 vCPUs (AMD EPYC, Intel Xeon)."]}